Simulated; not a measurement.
{"formula": "MgZnV2O6", "space_group": "Cm", "property": "relaxed structure and formation energy", "method": {"name": "r²SCAN+U (U = 1 eV on V)", "program": "dft", "known_error": "On oxides and halides with a U in our tests, it missed measured formation enthalpies by 0.03 eV per atom and volumes by 1% on average. Its competing phases and elements may have used any of our builds. Put on one zero, their energies agreed within 0.13 meV per atom in nine of ten, but about one magnetic run in fifty ended in another state."}, "notes": ["A learned potential took the relaxation's first steps, and DFT finished it. No distortion of lower symmetry was looked for, except any that an order of spins or orbitals brings, so the crystal may be unstable against one.", "The hull is built from a list of measured and predicted phases of these elements, in the same method. Most of those were relaxed by a learned potential and then loosely by DFT, which in a few left the potential's cell as it was.", "The energies of the metals with a U, and of O₂, F₂ and Cl₂, each have a shift that is fitted to measured formation enthalpies.", "A label such as V1 counts that element's sites, in the structure's order.", "The formation energy is relative to hcp Mg, hcp Zn, V's fitted energy and O₂'s fitted energy.", "In our tests on six oxides and oxyhalides of Ti or V with one d electron, the gap in r²SCAN with a U was 0.1 to 0.7 eV too narrow in three, but about 0.8 too wide in the three whose measured gaps are only 0.1 to 0.2 eV.", "r²SCAN+U can choose the wrong magnetic order, or give one to a crystal that really has none.", "A U can give moments to a compound with one d electron that really has none, as it does the metal SrVO₃, and VO₂, whose ions really pair."], "caution": "Some of these results are doubtful; see the notes after them.", "values": {"formation_energy_eV_per_atom": -2.414, "energy_above_hull_meV_per_atom": 59, "band_gap_eV": 1.53, "gap_is_direct": false, "least_direct_gap_eV": 1.58, "density_g_per_cm3": 3.64, "volume_Å3_per_atom": 13.11, "magnetic_order": "ferromagnetic", "kind_of_order_is_decided_in_this_method": false, "net_moment_μB_per_formula_unit": 2.0, "dimensions_of_bonding": 3, "is_polar": true, "nearest_neighbours_Å": {"V–O": 1.65, "Zn–O": 1.96, "Mg–O": 1.99}, "neighbours": {"Mg": "6 O at 1.99 to 2.44 Å", "Zn": "5 O (4 at 1.96 to 2.05 and 1 at 2.41 Å) [distorted ZnO₅ trigonal bipyramid]", "V1": "5 O (1 at 1.65 and 4 at 1.89 to 1.99 Å) [VO₅ square pyramid]", "V2": "5 O at 1.70 to 1.96 Å", "O1": "1 V at 1.70 Å, 1 Zn at 1.96 Å and 1 Mg at 2.17 Å", "O2": "1 V at 1.65 Å and 1 Mg at 1.99 Å", "O3": "1 V at 1.89 Å, 2 Mg at 2.01 Å and 1 Zn at 2.05 Å", "O4": "3 V (1 at 1.92 and 2 at 1.94 Å) and 1 Zn at 2.41 Å", "O5": "1 V at 1.83 Å, 2 Zn at 1.97 Å and 1 Mg at 2.44 Å", "O6": "3 V (1 at 1.96 and 2 at 1.99 Å) and 1 Mg at 2.26 Å"}, "shortest_distances_of_other_pairs_Å": {"Mg–V": 2.98, "V–V": 2.99, "Zn–V": 3.06, "Mg–Zn": 3.16, "Mg–Mg": 3.75, "Zn–Zn": 3.75}, "lowest_mixture_of_other_formulas": [{"formula": "Mg3V2O8", "space_group": "Cmce", "share_of_atoms": 0.433, "formation_energy_eV_per_atom": -2.774, "structure_is_from": "the Materials Project"}, {"formula": "ZnV2O4", "space_group": "I4_1/a", "share_of_atoms": 0.35, "formation_energy_eV_per_atom": -2.34, "structure_is_from": "the Materials Project"}, {"formula": "Zn3V2O8", "space_group": "Cmce", "share_of_atoms": 0.217, "formation_energy_eV_per_atom": -2.085, "structure_is_from": "the Materials Project"}], "energy_above_that_mixture_meV_per_atom": 59}, "structure": {"cell": {"a": 10.297, "b": 3.754, "c": 6.925, "beta": 78.47}, "sites": [["Mg", "2a", 0, 0, 0], ["Zn", "2a", 0.2764, 0, 0.2354], ["V", "2a", 0.347, 0, 0.7743], ["V", "2a", 0.9417, 0, 0.4388], ["O", "2a", 0.0836, 0, 0.2645], ["O", "2a", 0.1847, 0, 0.8449], ["O", "2a", 0.4297, 0, 0.9944], ["O", "2a", 0.4027, 0, 0.4931], ["O", "2a", 0.8164, 0, 0.2846], ["O", "2a", 0.9097, 0, 0.7279]], "relaxed_in": "r²SCAN+U (U = 1 eV on V)", "before_relaxation": {"source": "a calculated one from the Materials Project", "space_group": "Cm", "cell": {"a": 9.787, "b": 3.962, "c": 6.383, "beta": 90.55}, "sites": [["Mg", "2a", 0, 0, 0], ["Zn", "2a", 0.3145, 0, 0.2397], ["V", "2a", 0.328, 0, 0.742], ["V", "2a", 0.9946, 0, 0.4766], ["O", "2a", 0.1196, 0, 0.2757], ["O", "2a", 0.1483, 0, 0.745], ["O", "2a", 0.4362, 0, 0.9835], ["O", "2a", 0.4528, 0, 0.51], ["O", "2a", 0.8563, 0, 0.2699], ["O", "2a", 0.8702, 0, 0.7263]]}}, "notes_on_the_results": {"notes": ["The crystal's relaxation moved far from the starting structure.", "Through its 6 O, Mg shares edges with 2 Zn and 3 V, and corners with 2 Mg (Mg–O–Mg 137°), 1 Zn and 2 V. Through its 5 O, Zn shares edges with 2 Mg and 2 V, and corners with 1 Mg, 2 Zn (Zn–O–Zn 145°) and 3 V. Through its 5 O, V1 shares edges with 2 Mg and 2 V, and corners with 1 Mg, 2 Zn and 2 V (V–O–V 141°). Through its 5 O, V2 shares edges with 1 Mg, 2 Zn and 2 V, and corners with 1 Mg, 1 Zn and 2 V (V–O–V 151°).", "Learned potentials relaxed some other structures of this formula and put them higher, and DFT didn't calculate them, so one may still be lower.", "The magnetic order is undecided, since the lowest states are too close to rank with confidence.", "Occupations of the d shells' natural orbitals, out of 1 for each spin, with U = 1 eV on V: V1, majority 0.98, 0.34, 0.31, 0.27, 0.26 and minority 0.29, 0.26, 0.25, 0.22, 0.09; V2, majority 0.98, 0.34, 0.30, 0.27, 0.25 and minority 0.29, 0.27, 0.24, 0.20, 0.10.", "The electrons with a U may settle in several states, and this is the lowest that a search found in this cell.", "The band gap is indirect, from a point near k = (0.04, 0.5, 0.5) to a point near k = (0.94, 0.33, 0.5). At their nearest, the two edges' k-points lie 0.29 Å⁻¹ apart. Both edges of the gap belong to the majority spin. The least direct gap within one spin lies at a point near k = (0.04, 0.5, 0.5). Here k is in the reciprocal axes of the conventional cell."]}, "run_times": {"relaxation_and_ground_state": ["The learned potential PET-OMat, first guess at the structure, which DFT may not use (10 atoms): 10 s on 4 vCPUs (Intel Xeon).", "r²SCAN+U single point, 17 runs: from 7 s (10 atoms, 72 k-points, light settings) to 41 s (20 atoms, 40 k-points, spin-polarised, light settings) on 4 vCPUs, summing to 4.9 min.", "r²SCAN+U single point, 16 runs (spin-polarised): from 7 s (10 atoms, 240 k-points, light settings) to 27 s (20 atoms, 150 k-points) on 16 vCPUs, summing to 3.1 min.", "r²SCAN+U search for the lowest filling of the orbitals, 2 runs (10 atoms, 30 k-points, spin-polarised, light settings): 17 to 19 s each on 4 vCPUs (Intel Xeon).", "r²SCAN+U relaxation, 3 runs (spin-polarised): from 7 s (10 atoms, 72 k-points, 2 steps) to 24 s (20 atoms, 45 k-points, 6 steps) on 16 vCPUs (AMD EPYC), summing to 44 s.", "r²SCAN+U single point with band energies, 2 runs (10 atoms, 300 k-points, spin-polarised): 14 s (bands at 31 k-points) and 24 s (bands at 144 k-points) on 16 vCPUs (AMD EPYC).", "Together these used 94 vCPU-minutes."]}}